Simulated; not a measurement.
{"formula": "In3Sn", "space_group": "Fm-3m", "property": "orbital make-up of the electronic states", "method": {"name": "r²SCAN, with Löwdin's projections of the states", "program": "our DFT code", "known_error": "In our tests on 61 crystals, our DFT code and VASP agreed within 0.05 eV on a centre and 1 point on a share nine times in ten, but another choice of orbitals often changes a share by 10 to 60% of itself, and typically moves a centre by 0.1 eV, or by 0.3 for an early metal's d and 0.7 for a metal's p."}, "notes": ["Our DFT code projects the states on free atoms' orbitals, made orthogonal by Löwdin's method, and our own script averages over energy, so counts and shares are approximate.", "A shell's centre is the mean energy of the middle 80% of its filled states, over all its element's atoms, and its marks are the means around their 10% and 90% points. Its count includes its share of the bonds, so a formally empty shell has one too.", "Energies are from the Fermi level, and states are counted down to −17 eV. A shell may have gaps between its marks, so its centre is a mean and needn't be a level. Weight in a distant band can pull a mark far out, and the centre too.", "Densities of states are of both spins, and are converged to about 5%, except beside narrow peaks and in dips. Those at the Fermi level are averaged over about 0.1 eV, so beside a steep edge they take in its tail.", "The rest of the states lies in shells that aren't named, such as most elements' outer s, or in no orbital, as between the atoms.", "These states are calculated without spin–orbit coupling, which would split In 5p and Sn 5p.", "The remaining notes are on the crystal's structure and ground state.", "r²SCAN puts grey tin, the reference for Sn, about 0.1 eV per atom too far below white tin, the metal (against the real difference in Mehl et al., arXiv:2010.07168). So a metal's formation energy can be about 0.1 eV too high for each Sn atom, as our fit to measured intermetallics also finds, with a wide scatter. That changes its energy above the hull only where elemental Sn is a competing phase."], "caution": "The crystal's structure or ground state is in some doubt; see the notes after the results.", "values": {"filled_shells": {"In 5s": {"electrons_per_atom": 1.4, "centre_eV": -4.43, "lower_mark_eV": -8.2, "upper_mark_eV": -1.1}, "In 5p": {"electrons_per_atom": 1.6, "centre_eV": -3.79, "lower_mark_eV": -8.5, "upper_mark_eV": -0.6}, "Sn 5s": {"electrons_per_atom": 1.6, "centre_eV": -6.45, "lower_mark_eV": -9.3, "upper_mark_eV": -2.0}, "Sn 5p": {"electrons_per_atom": 2.3, "centre_eV": -2.94, "lower_mark_eV": -7.0, "upper_mark_eV": -0.6}}, "states_at_the_fermi_level_per_eV_per_atom": 0.43, "mean_states_per_eV_per_atom_in_ranges_from_the_fermi_level": {"−1.5 to 0 eV": 0.45, "−0.3 to 0 eV": 0.48, "0 to 0.3 eV": 0.46, "0 to 1.5 eV": 0.52}, "shares_at_the_fermi_level_percent": {"In 5p": 52, "Sn 5p": 21, "In 5s": 19, "Sn 5s": 5, "the rest": 3}, "states_at_the_fermi_level_per_eV_per_atom_of_its_element": {"In 5s": 0.11, "In 5p": 0.3, "Sn 5s": 0.084, "Sn 5p": 0.36}}, "structure": {"cell": {"a": 7.553}, "sites": [["In", "4a", 0, 0, 0], ["In", "8c", 0.25, 0.25, 0.25], ["Sn", "4b", 0.5, 0.5, 0.5]], "relaxed_in": "r²SCAN", "starting_structure": "a calculated one from the Alexandria database"}, "ground_state": {"method": "r²SCAN", "program": "our DFT code", "energy_above_hull_meV_per_atom": 89, "magnetic_order": "none"}, "notes_on_the_results": {"notes": ["Within 1.5 eV of the Fermi level the density of states, per eV and atom and averaged over about 0.1 eV, is highest (0.62) at +0.65 eV.", "The remaining notes are on the crystal's structure and ground state.", "Another structure of this formula, one from the Materials Project in space group C2/m, lies 11 meV per atom below the crystal."]}, "run_times": {"this_property": ["Our DFT code, r²SCAN single point with density of states (4 atoms, 8×8×8 k-mesh, 15×15×15 k-mesh for the density of states): 15 s on 4 vCPUs (Intel Xeon)."]}}